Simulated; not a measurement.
{"formula": "Cu2MgSiS4", "space_group": "I-42m", "property": "point defect", "of": {"defect": "S vacancy"}, "method": {"name": "r²SCAN supercell at one k-point, searched from several starting structures in PBEsol, corrected for its size, and set against HSE06's band edges", "program": "VASP 6.6.1, with our DFT code for the band edges and the permittivity, and pydefect 0.10.1 for the correction", "known_error": "Seven anion vacancies' levels were 0.6 eV from measured ones on average; formation energies were 0.5 eV off for Schottky and Frenkel pairs, nearly all in halides, and a like calculation of neutral oxygen vacancies was 0.8 eV off."}, "notes": ["The remaining notes are on the crystal's structure and ground state.", "r²SCAN puts Cu's and Ag's filled d levels too high, so such a compound's gap is typically 0.6 to 1.1 eV too narrow, and can close."], "caution": "Some of these results are doubtful; see the notes after them.", "structure": {"cell": {"a": 5.391, "c": 10.228}, "sites": [["Cu", "4d", 0, 0.5, 0.25], ["Mg", "2a", 0, 0, 0], ["Si", "2b", 0, 0, 0.5], ["S", "8i", 0.2249, 0.2249, 0.3742]], "relaxed_in": "r²SCAN", "starting_structure": "a calculated one from the Open Quantum Materials Database"}, "values": {"host_band_gap_eV": 2.98, "stable_charges": [2, 0, -1, -2], "transition_levels": [{"charges": "+2/0", "above_valence_band_eV": 0.58, "below_conduction_band_eV": 2.39}, {"charges": "0/-1", "above_valence_band_eV": 2.38, "below_conduction_band_eV": 0.59}, {"charges": "-1/-2", "above_valence_band_eV": 2.55, "below_conduction_band_eV": 0.42}], "formation_energy_with_fermi_level_at_valence_band_top_eV": {"+2": 1.31, "+1": 2.29, "0": 2.48, "-1": 4.86, "-2": 7.41, "-3": 11.08}, "formation_energy_with_fermi_level_in_mid_gap_eV": 2.48, "growth_for_these_energies": {"favours_the_defect": "most", "chemical_potentials_from_elements_at_0_K_eV": {"S": -0.87}, "in_equilibrium_with": ["elemental Cu", "solid Cu₃SiS₄ from Alexandria", "solid Cu₅Si₂S₇ (structure by analogy)"]}, "opposite_growth": {"chemical_potentials_from_elements_at_0_K_eV": {"S": -0.85}, "in_equilibrium_with": ["elemental Cu", "solid Cu₃SiS₄ from Alexandria", "solid Mg₂SiS₄ from the Materials Project", "solid MgS from the Materials Project"], "adds_to_formation_energy_eV": 0.02}, "unpaired_electrons": {"+2": 0, "0": 0, "-1": 1, "-2": 0}, "capture_of_a_carrier": {"charge_before": 2, "captures": "electron", "zero_phonon_line_eV": 1.99, "relaxation_energy_eV": 0.42, "mean_phonon_energy_meV": 35, "huang_rhys_factor": 12.0, "classical_barrier_to_nonradiative_capture_eV": 1.48, "emission_peak_if_radiative_eV": 1.57, "emission_width_at_300_K_eV": 0.37}}, "ground_state": {"method": "r²SCAN", "program": "our DFT code", "energy_above_hull_meV_per_atom": 3, "magnetic_order": "none"}, "notes_on_the_results": {"notes": ["Charges from +2 to −4 were calculated, in a supercell of 48 atoms whose images lie 9.9 Å apart. There, at one mean-value k-point, away from Γ, VASP relaxed 19 defect structures with PBEsol, and then, with r²SCAN, the best at each charge that the defect held. A relaxation stops, often at its first step in the second functional, once it is predicted to gain under 4 meV more in the first or 8 meV in the second, and that gain is counted. One that runs out of steps may have up to 50 meV left. The size correction (after Kumagai and Oba) uses a static permittivity of 8.2.", "Aligned by the mean electrostatic potential, HSE06's valence-band top lies 0.78 eV below r²SCAN's, and its conduction-band bottom 0.07 eV above r²SCAN's, whose gap is 2.13 eV with the supercell's settings. Unless it is said below, a deep level stays put while those edges move, so its depth changes by that edge's shift.", "The level (+2/0) takes more than one electron at once (negative U), and there the charge +1 lies 0.40 eV higher.", "At a charge of +2, one Mg atom nearby moves 1.0 Å away from the site, and then has 3 S at 2.40 Å. At a charge of 0, its nearest Si (at first 2.14 Å away) moves about 0.3 Å inwards, its 2 nearest Cu (at first 2.30 Å away) move about 0.55 Å outwards, and its nearest Mg (at first 2.46 Å away) moves about 0.45 Å inwards. At a charge of −1, with one unpaired electron and 55% of the atoms' spin on one Si and two Cu, its nearest Si (at first 2.14 Å away) moves about 0.25 Å inwards, its 2 nearest Cu (at first 2.30 Å away) move about 0.6 Å inwards, and its nearest Mg (at first 2.46 Å away) moves about 0.55 Å inwards. At a charge of −2, one Mg atom nearby moves 1.0 Å towards the site, and then has 3 S at 2.66 to 2.84 Å, 1 Si at 2.76 Å and 2 Cu at 2.77 Å.", "These energies put the crystal 3 meV per atom above its competing phases of other formulas, which is within the functional's error, so it is taken as level with them, which narrows the chemical potentials' range or fixes them.", "At a charge of +2 the defect can capture an electron from the conduction-band bottom, which frees 1.99 eV. The atoms then move, by 2.1 amu^½ Å in mass-weighted distance, and give 0.42 eV to phonons, so the emission peaks at 1.57 eV. Of that relaxation, 0.08 eV is the correction for the cell's size, mostly for the ions' polarisation beyond it. The motion and its forces are only those within the cell. By the forces that set off that motion, the phonons' mean energy is 35 meV, and so the Huang–Rhys factor is 12. That makes the band 0.28 eV wide at half its height in the cold, and 0.37 eV at 300 K. The two states' parabolas cross 1.5 eV up, which is the classical barrier to capture without light. Any error in HSE06's gap passes into these energies. This capture is at the level (+2/+1), 0.98 eV above the valence-band top and 1.99 eV below the conduction-band bottom. That isn't among the levels above, since the state at a charge of +1 misses being stable by 0.40 eV where it comes nearest. In that state, with one unpaired electron and 53% of the atoms' spin on one Si and two Cu, one Si atom nearby moves 1.2 Å away from the site, and then has 3 S at 2.15 Å and 1 Cu at 2.59 Å. Stiff modes rule the phonons' mean energy, so the Huang–Rhys factor is a lower bound. In our tests in GaN, this method's emission peaks were 0.15 to 0.9 eV too low.", "With the Fermi level at the valence-band top, the formation energy is 14.72 eV at a charge of −4. By these runs that charge is never stable, and in a larger cell the defect may not keep it.", "The size correction reaches 2.5 eV, so the energy at a charge of −3 is less sure. The level (+2/0) lies inside r²SCAN's own valence band, and would leave the gap if it moved with that edge to HSE06's. The charge −1 is stable by only 0.08 eV, which is within this method's error, so it may not be stable at all. Only the nearest neighbours are listed, so longer bonds may be left out. HSE06 often makes so wide a gap too narrow, by a few tenths of an eV or, in the widest, by over 2 eV, so levels may lie further from one edge or both than is given, and one just inside the true gap may be missed. The edges' error also passes into the formation energies of charged states, and of those with a shallow or localised carrier."]}, "run_times": {"this_property": ["Our DFT code, r²SCAN single point (8 atoms, 75 k-points): 7 s on 4 vCPUs (Intel Xeon).", "Our DFT code, HSE06 single point with band energies (8 atoms, 75 k-points, bands at 4 k-points): 22 s on 16 vCPUs (Intel Xeon).", "Our DFT code, r²SCAN single point with band energies (8 atoms, 147 k-points, bands at 4 k-points): 7 s on 4 vCPUs (Intel Xeon).", "Our DFT code, r²SCAN DFPT Γ-point phonons, permittivity and Born charges with their ground state (8 atoms, 5×5×5 k-mesh, further k-points of its own for the field's response): 21 s on 16 vCPUs (AMD EPYC).", "pydefect, finite-size charge corrections, 24 runs: 2 to 3 s each on 4 vCPUs, summing to 58 s.", "Its runs, timed or not, include those on the perfect crystal, and any on an element, but not those behind its hull of competing phases."]}}